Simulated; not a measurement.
{"property": "formation energy and charge levels of a defect in a 2D semiconductor or insulator", "host": "monolayer MoTe₂ (2H)", "formula": "MoTe2", "defect": "S on a site of Te beside S on a site of Te across the layer", "symbol": "S_Te–S_Te(across)", "series": ["Atoms on a site of Te, beside another of the same across the layer, in monolayer MoTe₂, with what is put in changing", "Monolayers with S on the site of an anion beside S on the site of an anion across the layer, with the host changing"], "method": "Plane-wave PAW DFT in our DFT code, on a free-standing monolayer that repeats only in its plane, with no symmetry and no vibrations. r²SCAN+rVV10 made 51 rough relaxations in a cell of 36 sites at one k-point, from different sites, remade bonds, random moves and net spins, and from the lowest neutral shapes among 120 relaxations in a learned potential. The search had no starts from the learned potential PET-MAD. In 3,051 other cases its starts gave a neutral form over 0.1 eV (4% of a typical gap) below the other first starts' in 1.0%, and such a form of another defect in 2.4%. That test covered only neutral states. r²SCAN+rVV10 relaxed the lowest few at each charge in the main cell of 108 sites at Γ, and HSE06, which has no dispersion here, relaxed the lowest few of those, and each charge's shape at the next. r²SCAN+rVV10 also tried HSE06's lowest. rev-vdW-DF2 relaxed only r²SCAN+rVV10's lowest, or failing that HSE06's. Each of these three functionals has its own lattice, which is held. Forces were brought under 0.025 eV/Å. The charges from −2 to +2 were tried. The screened hybrid is a single point on HSE06's structure. It is r²SCAN with a share of exact exchange that follows the sheet's calculated screening, from 5% at short range to 100% at long range. Spin–orbit coupling is only in the values that name it, which are single points with any moment along the normal. Each listed charge's lowest state in the main cell was tested by our DFT code's search for lower electronic states. A charged cell is corrected to a lone defect by our own form of the dielectric-slab correction (after Komsa and others, Phys. Rev. X 4, 031044), with r²SCAN+rVV10's static polarisabilities and the far atoms' potentials.", "lab_check_and_known_error": "This kind missed its lab check for levels, sites and ionisation energies, and passed it for the type of doping. The levels were measured by tunnelling in Mo and W dichalcogenides on substrates, while these sheets are free, and are themselves uncertain by 0.1 to 0.35 eV. With spin–orbit shifts added, HSE06's one-electron levels missed 21 measured depths by 0.30 eV on average (14% of the gap, against a mark of 10%), mostly by being shallower, and ordered 87% of clearly different pairs rightly. Its charge transition levels missed 12 by 0.29 eV (15%), the screened hybrid's by 0.27 (14%), and both ordered only 55% rightly. HSE06 had the measured type of doping in 24 of 26 cases, and the site, shape or spin in 10 of 14, some of them measured on thicker crystals, and two hosts' ionisation energies missed by 3% on average. Before doubtful measurements were set aside those were 25 of 29, 10 of 15 and, for three hosts, 6%. No formation energy was checked against a measurement. In r²SCAN+rVV10, and mostly in Mo and W dichalcogenides, a cell about twice as large moved formation energies and levels by 0.02 eV on average (under 1% of the mean energy or gap), though a shallow carrier's can move by 0.2. In that functional VASP repeated 49 formation energies to 0.02 eV on average (0.7% of their mean size), and 99 levels to under 0.01 eV (0.3% of the gap). In 59 cases from across this kind, a search with three times the starts found an HSE06 state that was over 0.1 eV lower (4% of a typical gap) at 10 of 195 charges, by up to 0.85 eV, though at none in a Mo or W dichalcogenide.", "definitions": "A defect counts as named while its guests stay near their sites and no other atom leaves its own by most of a bond. Other defects of the same atoms, such as swaps, weren't searched in full. Charge transition levels are thermodynamic, between the lowest shapes and spins found at each charge, and include the weakly screened energy of charging a sheet in vacuum. Of the band gaps, only the screened hybrid's and G₀W₀'s have that energy too, so a level just beyond another method's edge (a negative depth) can be inside a free sheet's gap. The screened hybrid's depths can be a few tenths of an eV too large, as its gap is mostly wider than G₀W₀'s and lacks spin–orbit coupling. A substrate or a dielectric would narrow the gap, and make donors and acceptors shallower. A carrier spreads over the cell if its mean weight on the outer half of the atoms is over 60% of that on all. A charge that is only such a carrier isn't counted, and a method that doesn't hold a charge has no value for its levels. A defect that is positive at mid-gap acts as a donor, and one that is negative as an acceptor, while a neutral one may still be a deep trap. There two charges are given where a level lies within 0.1 eV, and a neutral defect's spread carrier counts as given up. The screening length is 2π times the in-plane polarisability. One-electron levels are Kohn–Sham eigenvalues above that method's valence band, aligned by the far atoms with no charge correction. They're among the ten bands on either side of the last filled one, less those that spread over the cell. Without spin or spin–orbit coupling each holds two electrons. HSE06's solid reservoirs have r²SCAN+rVV10's cells, which are scaled to its own minimum unless they hold layers, chains or molecules. In a limit that is rich in one of the host's elements, the monolayer sets the other's, and no further compound is considered. A method in which the monolayer is unstable against its elements has no such limits. Heights count from the bent sheet, and nearest atoms are in Å from the defect's middle, with z along the normal. Moments are Hirshfeld's. A small v is a vacancy.", "notes": ["S_Te–S_Te(across)(-1) has opposed moments in HSE06, which favours them, so it may be a broken-symmetry stand-in for the true spin state. Its largest moment is 0.8 μB there, and 0.6 in r²SCAN+rVV10.", "At the charge +2, r²SCAN+rVV10 didn't hold a further hole at the defect.", "At the charge +1, r²SCAN+rVV10 didn't hold a further hole at the defect.", "In HSE06 the level to the charge -2 lies well inside the conduction band, and isn't listed.", "In HSE06 and the screened hybrid the charge -1 is stable over less than 0.15 eV, which is within the method's error."], "host_values": {"lattice_constants_Å": {"HSE06": [3.512], "r²SCAN+rVV10": [3.54], "rev-vdW-DF2": [3.538]}, "bonds_in_HSE06_Å": {"Mo–Te": [2.7]}, "band_gap_eV": {"HSE06": 1.57, "screened hybrid": 1.9, "r²SCAN+rVV10": 1.17, "rev-vdW-DF2": 1.11, "r²SCAN+rVV10 with spin–orbit coupling": 1.04, "G₀W₀ from r²SCAN, on HSE06's structure": 1.67}, "valence_band_from_the_vacuum_eV": {"HSE06": -5.22, "screened hybrid": -5.4, "r²SCAN+rVV10": -5.08, "rev-vdW-DF2": -5.08, "r²SCAN+rVV10 with spin–orbit coupling": -4.95}, "static_screening_length_in_r²SCAN+rVV10_Å": 67.6, "carriers_trapped_by_the_perfect_sheet": {"about": "In the same cells and methods, the sheet with no defect was searched for a pair of holes or of electrons that traps itself, from joined atoms and broken bonds, and in HSE06 for a single carrier, from a few distortions. A positive depth means that they are lower trapped than in the band, and a negative one that the state is metastable. No barrier to trapping was calculated, and none of this was checked against a measurement.", "states": [{"carriers": "an electron", "structure_in_HSE06": "No bond is made or broken. The largest moment is 0.78 μB, on Mo.", "transition": "(0/-1)", "below_the_conduction_band_eV": {"HSE06": -0.06, "screened hybrid": 0.02}}, {"carriers": "two electrons", "structure_in_HSE06": "No bond is made or broken. The largest moment is 0.80 μB, on Mo.", "transition": "(0/-2)", "below_the_conduction_band_eV": {"HSE06": -0.33, "screened hybrid": -0.24}}]}, "formation_energy_eV_per_formula_unit": {"HSE06": -1.0, "r²SCAN+rVV10": -0.66, "rev-vdW-DF2": -0.53}}, "formation_energy_when_neutral_eV": {"from α-S and solid Te (P3_121)": {"HSE06": -1.69, "r²SCAN+rVV10": -1.9, "rev-vdW-DF2": -1.95}, "on the two limits": "They are lower bounds, since a guest's own compounds with the host's elements may form first, which can raise them by several eV.", "Mo-rich, with S from α-S": {"HSE06": -2.69, "r²SCAN+rVV10": -2.56, "rev-vdW-DF2": -2.48}, "Te-rich, with S from α-S": {"HSE06": -1.69, "r²SCAN+rVV10": -1.9, "rev-vdW-DF2": -1.95}}, "energy_to_part_it_into_its_two_neutral_defects_eV": {"HSE06": 0.02, "r²SCAN+rVV10": 0.01, "rev-vdW-DF2": 0.0}, "charge_with_the_Fermi_level_at_mid_gap": {"HSE06": "0", "screened hybrid": "0", "r²SCAN+rVV10": "0", "rev-vdW-DF2": "0"}, "charges_stable_within_the_gap": {"HSE06": [0, -1], "screened hybrid": [0, -1]}, "charge_transition_levels": [{"transition": "(0/-1)", "from_the_vacuum_eV": {"HSE06": -3.72, "screened hybrid": -3.63, "r²SCAN+rVV10": -3.7, "r²SCAN+rVV10 with spin–orbit coupling": -3.69}, "above_the_valence_band_eV": {"HSE06": 1.49, "screened hybrid": 1.77, "r²SCAN+rVV10": 1.37, "r²SCAN+rVV10 with spin–orbit coupling": 1.26}, "below_the_conduction_band_eV": {"HSE06": 0.08, "screened hybrid": 0.14, "r²SCAN+rVV10": -0.2, "r²SCAN+rVV10 with spin–orbit coupling": -0.22}, "notes_on_the_results": {"caution": ["In HSE06 and the screened hybrid the perfect sheet's own level for trapped electrons is deeper than this one or within 0.2 eV of it, so in this step the defect holds them little better, if at all."]}}], "agreement_of_the_methods": "HSE06, r²SCAN+rVV10 and rev-vdW-DF2 agree on the sign of the formation energy from the elements, and span 0.26 eV, or 13% of the largest. HSE06, screened hybrid, r²SCAN+rVV10 and rev-vdW-DF2 agree on its charge at mid-gap. From the vacuum, the 3 functionals' (0/-1) levels span 0.09 eV, or 6% of HSE06's gap.", "states": [{"charge": 0, "method": "HSE06", "net_spin_μB": 0, "structure": "One S lies 0.28 Å inwards from a site of Te, with 3 Mo at 2.40 Å. One S lies 0.28 Å inwards from a site of Te, with 3 Mo at 2.40 Å. The two sites are 3.58 Å apart, one above the other. The S and the other S are 3.02 Å apart.", "Bader_charges_e": ["S -0.77", "S -0.77"], "one_electron_levels_in_the_gap_eV": {"HSE06": [], "r²SCAN+rVV10 with spin–orbit coupling": []}, "nearest_atoms": ["S 0.00 0.00 1.51", "S 0.00 0.00 -1.51", "Mo 0.00 -1.86 0.00", "Mo -1.61 0.93 0.00", "Mo 1.61 0.93 0.00", "Te 1.73 2.98 1.78", "Te 1.73 2.98 -1.78", "Te -1.72 -2.99 -1.78", "Te -1.73 2.98 1.78", "Te -1.73 2.98 -1.78", "Te 1.72 -2.99 1.78", "Te 1.72 -2.99 -1.78", "Te 3.45 0.01 1.78", "Te 3.45 0.01 -1.78", "Te -1.72 -2.99 1.78", "Te -3.45 0.01 1.78", "Te -3.45 0.01 -1.78"]}, {"charge": -1, "method": "HSE06", "net_spin_μB": 1, "structure": "One S lies 0.24 Å inwards and 0.10 Å sideways from a site of Te, with 3 Mo at 2.37 and 2.40 (×2) Å. One S lies 0.24 Å inwards and 0.10 Å sideways from a site of Te, with 3 Mo at 2.37 and 2.40 (×2) Å. The two sites are 3.58 Å apart, one above the other. Of the host's atoms, these have drawn together: Mo–Mo from 3.51 to 3.13 Å and Mo–Mo from 3.51 to 3.14 Å. The S and the other S are 3.10 Å apart.", "largest_moments_μB": ["Mo 0.80", "Mo 0.75", "Mo -0.51", "Mo -0.13", "Mo 0.10", "Mo -0.07", "Mo -0.05"], "Bader_charges_e": ["S -0.79", "S -0.79"], "one_electron_levels_in_the_gap_eV": {"HSE06": ["0.62: up, filled, 72% on Mo, 24% on Te"], "r²SCAN+rVV10 with spin–orbit coupling": ["0.76: filled"]}, "charge_correction_eV": 0.66, "nearest_atoms": ["S 0.00 0.00 1.55", "S 0.00 0.00 -1.55", "Mo 1.55 0.92 0.00", "Mo -1.58 0.94 0.00", "Mo 0.05 -1.84 0.00", "Te -1.65 -2.96 -1.78", "Te -1.65 -2.96 1.78", "Te -3.39 0.03 1.79", "Te -3.39 0.03 -1.79", "Te 1.80 -2.93 1.78", "Te 1.80 -2.93 -1.78", "Te -1.64 3.01 1.77", "Te -1.64 3.01 -1.77", "Te 3.54 0.11 1.72", "Te 3.54 0.11 -1.72", "Te 1.85 3.02 -1.74", "Te 1.85 3.02 1.74"]}], "run_times": ["r²SCAN+rVV10 single point in our DFT code (36 atoms): 14 s on 4 vCPUs (AMD EPYC).", "r²SCAN+rVV10 rough relaxations of the search, up to eight in turn, in our DFT code, 13 runs (36 atoms): 31 to 1,053 s each on 4 vCPUs (AMD EPYC 9755).", "relaxations with a learned potential, and not DFT (36 atoms): 8 s on one shared H100.", "r²SCAN+rVV10 single point in our DFT code, 4 runs (108 atoms): 43 to 296 s each on 16 vCPUs (AMD EPYC, AMD EPYC 9755).", "r²SCAN+rVV10 relaxation in our DFT code, 6 runs (108 atoms): 126 to 355 s each on 16 vCPUs (AMD EPYC 9755).", "HSE06 single point in our DFT code (108 atoms): 14 s on one H100.", "HSE06 relaxation in our DFT code, 7 runs (108 atoms): 15 to 76 s each on one H100.", "HSE06 search for a lower electronic state in our DFT code, 3 runs (108 atoms): 55 to 224 s each on one H100.", "r²SCAN+rVV10 search for a lower electronic state in our DFT code, 2 runs (108 atoms): 1,080 to 1,187 s each on 16 vCPUs (AMD EPYC 9755).", "screened hybrid single point in our DFT code (108 atoms): 31 s on one H200.", "screened hybrid single point with a search for a lower electronic state in our DFT code, 3 runs (108 atoms): 61 to 162 s each on one H100.", "rev-vdW-DF2 single point in our DFT code (108 atoms): 26 s on 16 vCPUs (AMD EPYC).", "rev-vdW-DF2 relaxation with a search for a lower electronic state in our DFT code, 3 runs (108 atoms): 140 to 1,578 s each on 16 vCPUs (AMD EPYC 9755).", "r²SCAN+rVV10 spin–orbit single point in our DFT code (108 atoms): 15 s on one H200.", "r²SCAN+rVV10 spin–orbit single point with a search for a lower electronic state in our DFT code, 2 runs (108 atoms): 24 to 75 s each on one H100."]}